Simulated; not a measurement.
{"formula": "MgAl2Se4", "space_group": "I-42m", "property": "Raman spectrum", "method": {"name": "harmonic modes at Γ, from force constants by displacements in r²SCAN+rVV10, and Born charges and Raman tensors by perturbation theory in r²SCAN, with Placzek's formula for a powder's areas at 532 nm and 300 K, off resonance", "program": "The DFT code, with our own scripts for the modes, their symmetries and their areas", "known_error": "In our tests on 40 insulators, half of 110 measured Raman lines were met within 1.4%, and nine in ten within 7%; the line of largest area was the one that is measured strongest in 8 of 10 crystals (whose spectra we took from memory), and no efficiency was set against a measured one."}, "notes": ["Strongest means of largest area. Widths aren't calculated, and a narrow line may stand taller.", "Only a few kinds of bond are examined in naming a mode's motion, so it may also stretch others.", "Stability away from Γ wasn't calculated.", "The remaining notes are on the crystal's structure and ground state.", "The gap in r²SCAN+rVV10 is typically 20 to 30% too narrow, by our tests."], "caution": "Some of these results are doubtful; see the notes after them.", "structure": {"cell": {"a": 5.442, "c": 11.75}, "sites": [["Mg", "2a", 0, 0, 0], ["Al", "4d", 0, 0.5, 0.25], ["Se", "8i", 0.231, 0.231, 0.3725]], "relaxed_in": "r²SCAN+rVV10", "starting_structure": "a calculated one from the Alexandria database"}, "values": {"lines_allowed_by_symmetry": 12, "strongest_line_cm-1": 137, "strongest_line_percent_of_area": 65, "strongest_line_efficiency_1e-9_per_cm_per_sr": 920, "total_efficiency_1e-9_per_cm_per_sr": 1400, "lines": [{"frequency_cm-1": 93, "symmetry": "E", "area_percent_of_strongest": 14, "kinetic_energy_and_motion": "Se 82%"}, {"frequency_cm-1": 119, "symmetry": "B1", "area_percent_of_strongest": "<1", "kinetic_energy_and_motion": "Se 75%, Al 25%"}, {"frequency_cm-1": 123, "symmetry": "E", "area_percent_of_strongest": 2, "kinetic_energy_and_motion": "Se 83%"}, {"frequency_cm-1": 129, "symmetry": "B2", "area_percent_of_strongest": 5, "kinetic_energy_and_motion": "Se 86%"}, {"frequency_cm-1": 137, "symmetry": "A1", "area_percent_of_strongest": 100, "kinetic_energy_and_motion": "Se 100%"}, {"frequency_cm-1": 199, "symmetry": "A1", "area_percent_of_strongest": 27, "kinetic_energy_and_motion": "Se 100%"}, {"frequency_cm-1": 288, "symmetry": "B2", "area_percent_of_strongest": "<1", "kinetic_energy_and_motion": "Mg 76%, Se 23%; stretches Mg–Se"}, {"frequency_cm-1": 288, "symmetry": "E", "area_percent_of_strongest": "<1", "kinetic_energy_and_motion": "Mg 76%, Se 22%; stretches Mg–Se"}, {"frequency_cm-1": 315, "symmetry": "E", "area_percent_of_strongest": 2, "kinetic_energy_and_motion": "Al 73%, Se 24%; stretches Al–Se"}, {"frequency_cm-1": 326, "symmetry": "B1", "area_percent_of_strongest": "<1", "kinetic_energy_and_motion": "Al 75%, Se 25%; stretches Al–Se"}, {"frequency_cm-1": 356, "symmetry": "E", "area_percent_of_strongest": "<1", "kinetic_energy_and_motion": "Al 91%; stretches Al–Se"}, {"frequency_cm-1": 420, "symmetry": "B2", "area_percent_of_strongest": 1, "kinetic_energy_and_motion": "Al 85%; stretches Al–Se"}], "optical_modes_by_where_symmetry_allows_them": {"Raman": "2A1 + 2B1", "Raman and infrared": "3B2 + 5E", "neither Raman nor infrared": "A2"}, "mean_electronic_permittivity": 5.01}, "ground_state": {"method": "r²SCAN+rVV10", "program": "dft", "energy_above_hull_meV_per_atom": 18, "magnetic_order": "none"}, "notes_on_the_results": {"notes": ["In the vibration at 137 cm⁻¹, with the largest move of an atom taken as 0.1 Å, the first-order changes of length include +0.03 Å for Al–Se (2.41 Å long) and +0.06 Å for Mg–Se (2.56 Å long).", "With a least direct gap of only 2.78 eV in r²SCAN+rVV10, the Raman strengths are rough, and in our test a gap of 1.2 eV gave ZnO the wrong strongest line. They grow fast as a gap narrows, so any error in the gap shows in them, and a laser of 2.33 eV that is near the real gap, or above it, gives other strengths, by resonance.", "Polar modes are given at their transverse frequencies, with only the Raman area that is scattered within about 15 cm⁻¹ of those. Their longitudinal and oblique waves scatter at other frequencies, up to 439 cm⁻¹, and are left out of the lines, the total and the shares.", "The remaining notes are on the crystal's structure and ground state.", "The crystal lies 18 meV per atom above another structure of this formula, one built by analogy with a form of ZnAl₂Se₄, in space group I-4."]}, "run_times": {"this_property": ["r²SCAN+rVV10 finite-difference Γ-point phonons with their ground state (7 atoms, 75 k-points): 38 s on 16 vCPUs (Intel Xeon).", "r²SCAN DFPT permittivity and Born charges with their ground state (7 atoms, 75 k-points, further k-points of its own for the field's response): 17 s on 4 vCPUs (AMD EPYC).", "r²SCAN DFPT Raman tensors and χ⁽²⁾ with their ground state (7 atoms, 5×5×5 k-mesh, 6×6×6 k-mesh for the density and further k-points of its own for the field's response): 2.4 min on 16 vCPUs (Intel Xeon).", "Together these used 49 vCPU-minutes."]}}